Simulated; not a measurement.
{"formula": "Ge7Si9", "space_group": "P1", "property": "relaxed structure and formation energy", "method": {"name": "r²SCAN", "program": "dft", "known_error": "On alloys and other crystals with few anions or none in our tests, it missed measured formation enthalpies by 0.05 eV per atom and volumes by 1.5% on average. Its competing phases and elements may have used one too. Put on one zero, their energies agreed within 0.13 meV per atom in nine of ten, but about one magnetic run in fifty ended in another state."}, "notes": ["A learned potential took the relaxation's first steps, and DFT finished it. No distortion of lower symmetry was looked for, except any that an order of spins or orbitals brings, so the crystal may be unstable against one.", "The hull is built from a list of measured and predicted phases of these elements, in the same method. Most of those were relaxed by a learned potential and then loosely by DFT, which in a few left the potential's cell as it was.", "A label such as Ge1 counts that element's sites, in the structure's order.", "The formation energy is relative to diamond Ge and diamond Si.", "Our list of phases has no other structure of this formula, so none was compared."], "structure": {"cell": {"a": 7.83, "b": 9.585, "c": 9.587, "alpha": 109.47, "beta": 90, "gamma": 90.01}, "sites": [["Ge", "1a", 0, 0, 0], ["Ge", "1a", 0, 0.4953, 0.4963], ["Ge", "1a", 0.2442, 0.8694, 0.6216], ["Ge", "1a", 0.2469, 0.622, 0.8729], ["Ge", "1a", 0.2491, 0.123, 0.6189], ["Ge", "1a", 0.4948, 0.2485, 0.9973], ["Ge", "1a", 0.4947, 0.739, 0.4906], ["Ge", "1a", 0.7432, 0.1229, 0.6226], ["Ge", "1a", 0.7436, 0.37, 0.3686], ["Ge", "1a", 0.7436, 0.8731, 0.8743], ["Ge", "1a", 0.7452, 0.1146, 0.3655], ["Ge", "1a", 0.7452, 0.618, 0.8718], ["Ge", "1a", 0.7479, 0.8673, 0.6185], ["Ge", "1a", 0.9973, 0.2507, 0.7508], ["Si", "1a", 0.0002, 0.9923, 0.2475], ["Si", "1a", 0.2445, 0.3745, 0.1251], ["Si", "1a", 0.2456, 0.6203, 0.1237], ["Si", "1a", 0.2468, 0.1185, 0.3669], ["Si", "1a", 0.2484, 0.3664, 0.3689], ["Si", "1a", 0.2484, 0.8731, 0.8729], ["Si", "1a", 0.4918, 0.991, 0.2424], ["Si", "1a", 0.4925, 0.4902, 0.4957], ["Si", "1a", 0.4924, 0.9968, 0.9976], ["Si", "1a", 0.495, 0.2493, 0.7468], ["Si", "1a", 0.4951, 0.4937, 0.7437], ["Si", "1a", 0.495, 0.7433, 0.2414], ["Si", "1a", 0.7465, 0.6215, 0.1236], ["Si", "1a", 0.7477, 0.3743, 0.1206], ["Si", "1a", 0.9972, 0.2521, 0.0023], ["Si", "1a", 0.997, 0.4986, 0.7472], ["Si", "1a", 0.9974, 0.7444, 0.4921], ["Si", "1a", 0.9972, 0.7447, 0.2454]], "relaxed_in": "r²SCAN", "before_relaxation": {"source": "a calculated one from the Open Quantum Materials Database", "space_group": "P1", "cell": {"a": 7.883, "b": 9.654, "c": 9.656, "alpha": 109.45, "beta": 90.01, "gamma": 90}, "sites": [["Ge", "1a", 0, 0, 0], ["Ge", "1a", 0.0001, 0.4967, 0.4959], ["Ge", "1a", 0.2431, 0.8703, 0.6219], ["Ge", "1a", 0.2466, 0.6215, 0.8731], ["Ge", "1a", 0.2492, 0.1239, 0.6176], ["Ge", "1a", 0.494, 0.2485, 0.9969], ["Ge", "1a", 0.4938, 0.7404, 0.4899], ["Ge", "1a", 0.7418, 0.1244, 0.6223], ["Ge", "1a", 0.7423, 0.3726, 0.3681], ["Ge", "1a", 0.7423, 0.8728, 0.8745], ["Ge", "1a", 0.7448, 0.1163, 0.3645], ["Ge", "1a", 0.7445, 0.6172, 0.872], ["Ge", "1a", 0.7479, 0.8682, 0.6181], ["Ge", "1a", 0.9972, 0.2512, 0.7506], ["Si", "1a", 0.0007, 0.9932, 0.2476], ["Si", "1a", 0.2436, 0.3754, 0.1247], ["Si", "1a", 0.245, 0.621, 0.1242], ["Si", "1a", 0.2464, 0.1207, 0.366], ["Si", "1a", 0.2484, 0.368, 0.3678], ["Si", "1a", 0.2485, 0.8727, 0.8732], ["Si", "1a", 0.4903, 0.9922, 0.2426], ["Si", "1a", 0.4909, 0.4918, 0.4955], ["Si", "1a", 0.4911, 0.9968, 0.9983], ["Si", "1a", 0.4938, 0.2505, 0.7468], ["Si", "1a", 0.4944, 0.4937, 0.7428], ["Si", "1a", 0.4941, 0.7445, 0.2405], ["Si", "1a", 0.746, 0.6222, 0.1242], ["Si", "1a", 0.7475, 0.375, 0.1196], ["Si", "1a", 0.9971, 0.2527, 0.0024], ["Si", "1a", 0.9966, 0.4991, 0.7469], ["Si", "1a", 0.9973, 0.7455, 0.4907], ["Si", "1a", 0.9969, 0.7458, 0.2447]]}}, "values": {"formation_energy_eV_per_atom": 0.009, "energy_above_hull_meV_per_atom": 9, "cohesive_energy_eV_per_atom": 4.31, "band_gap_eV": 0.73, "gap_is_direct": false, "least_direct_gap_eV": 0.77, "density_g_per_cm3": 3.73, "volume_Å3_per_atom": 21.2, "magnetic_order": "none", "dimensions_of_bonding": 3, "is_polar": true, "nearest_neighbours_Å": {"Si–Si": 2.35, "Ge–Si": 2.38}, "neighbours": {"Ge1, Ge2 and Ge12": "3 Si at 2.39 to 2.41 Å and 1 Ge at 2.44 to 2.45 Å", "Ge3, Ge5, Ge7, Ge9, Ge11 and Ge14": "2 Si at 2.38 to 2.41 Å and 2 Ge at 2.44 to 2.45 Å", "Ge4 and Ge6": "4 Si at 2.39 to 2.41 Å [tetrahedron]", "Ge8, Ge10 and Ge13": "1 Si at 2.39 to 2.40 Å and 3 Ge at 2.43 to 2.45 Å", "Si1, Si8, Si9, Si11, Si14 and Si15": "2 Si at 2.35 to 2.37 Å and 2 Ge at 2.39 to 2.41 Å", "Si2, Si3, Si4, Si5, Si7, Si12 and Si13": "3 Si at 2.36 to 2.39 Å and 1 Ge at 2.40 to 2.41 Å", "Si6, Si10 and Si17": "1 Si at 2.35 to 2.37 Å and 3 Ge at 2.38 to 2.41 Å", "Si16": "4 Ge (3 at 2.39 and 1 at 2.40 Å) [tetrahedron]", "Si18": "4 Si (3 at 2.37 and 1 at 2.39 Å) [tetrahedron]"}, "lowest_mixture_of_other_formulas": [{"formula": "Si", "share_of_atoms": 0.562}, {"formula": "Ge", "share_of_atoms": 0.438}], "energy_above_that_mixture_meV_per_atom": 9}, "notes_on_the_results": {"notes": ["No moments survive from a start with parallel spins.", "The band gap is indirect, from Γ to a point near k = (0, 0.17, 0.17). At their nearest, the two edges' k-points lie 0.19 Å⁻¹ apart. The least direct gap lies at Γ. Here k is in the reciprocal axes of the conventional cell.", "At its size, the gap in r²SCAN is typically 20 to 40% too narrow, by our tests, and can be under half the real one."]}, "run_times": {"relaxation_and_ground_state": ["The learned potential PET-MAD, first guess at the structure, which DFT may not use (32 atoms): 13 s on 4 vCPUs (AMD EPYC).", "r²SCAN single point, 2 runs (32 atoms): 26 s (18 k-points, spin-polarised) and 43 s (60 k-points) on 16 vCPUs (AMD EPYC).", "r²SCAN relaxation (32 atoms, 36 k-points, 4 steps): 30 s on 16 vCPUs (AMD EPYC).", "r²SCAN single point with band energies, 3 runs (32 atoms, 36 k-points): from 47 s (bands at 45 k-points) to 79 s (bands at 75 k-points) on 16 vCPUs (AMD EPYC), summing to 3.3 min.", "Together these used 80 vCPU-minutes."]}}